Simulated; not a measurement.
{"formula": "Cd2Sn2SbP3", "space_group": "C2", "property": "point defect", "of": {"defect": "C on P's site", "site": ["P", "2b", 0, 0.7672, 0.5]}, "method": {"name": "HSE06 supercell at one k-point, with the atoms held where r²SCAN+rVV10 left them after a search in PBEsol, and corrected for its size", "program": "VASP 6.6.1, with our DFT code for the band gap and the permittivities, and pydefect 0.10.1 for the correction"}, "notes": ["Only the nearest neighbours are listed, so longer bonds may be left out.", "A shallow level's depth isn't the hybrid's own, since the model takes its mass and permittivity from the study in r²SCAN."], "caution": "Some of these results are doubtful; see the notes after them.", "structure": {"cell": {"a": 13.273, "b": 6.029, "c": 6.097, "beta": 116.65}, "sites": [["Cd", "4c", 0.1358, 0, 0.8632], ["Sn", "4c", 0.1286, 0.5332, 0.3909], ["Sb", "2a", 0, 0.2603, 0], ["P", "2b", 0, 0.7672, 0.5], ["P", "4c", 0.2505, 0.2739, 0.7393]], "relaxed_in": "r²SCAN+rVV10", "starting_structure": "a calculated one from the Open Quantum Materials Database"}, "values": {"host_band_gap_eV": 0.8, "stable_charges": [0, -1], "transition_levels": [{"charges": "0/-1", "above_valence_band_eV": 0.03, "below_conduction_band_eV": 0.78, "kind": "shallow acceptor"}]}, "ground_state": {"method": "r²SCAN+rVV10", "program": "our DFT code", "energy_above_hull_meV_per_atom": 25, "magnetic_order": "none"}, "notes_on_the_results": {"notes": ["Charges from +1 to −1 were calculated, in a supercell of 48 atoms whose images lie 11.3 Å apart. There, at one mean-value k-point, away from Γ, VASP relaxed twelve defect structures with PBEsol, and then, with r²SCAN+rVV10, the best at each charge that the defect held. A relaxation stops, often at its first step in the second functional, once it is predicted to gain under 4 meV more in the first or 8 meV in the second, and that gain is counted. One that runs out of steps may have up to 50 meV left. The size correction (after Kumagai and Oba) uses a static permittivity of 13.3 to 14.7 by axis, from our DFT code's perturbation theory with r²SCAN. That functional gives this crystal a direct gap of only 0.48 eV, so the permittivity is a rough one, from a coarse k-mesh that avoids the points of high symmetry. Of two sites it is on the one that is lowest at a charge of −1, by 0.19 eV in PBEsol. Its other charges were started only there, and on another site its levels may differ.", "VASP then ran HSE06 on two of the defect's structures and on the perfect cell, with the atoms held. Those are the states that were stable in r²SCAN or might become so, and the hybrid hasn't tested any other charge. The valence-band top is the perfect cell's highest level, moved by r²SCAN's step from its k-point to the true top, and the gap of 0.8 eV is HSE06's by our DFT code. These values leave out spin–orbit coupling, which narrows the ground state's gap by 0.05 eV.", "As the Fermi level rises through the gap, the defect's charge goes from 0 to −1. (0/−1) is shallow: no deeper state of its hole was found, and a hydrogen-like model with a calculated band mass of 0.38 free-electron masses binds it by roughly 0.026 eV. No positive state was found to be stable in the gap.", "Counting from the valence-band top, the study from r²SCAN+rVV10's energies, in the same gap, has (0/−1) shallow, about 0.026 eV from the valence-band top by a hydrogen-like model.", "At a charge of −1, it has 2 Sn at 2.15 Å and 2 Cd at 2.25 Å, where P had 2 Sn at 2.52 Å and 2 Cd at 2.56 Å.", "In HSE06 some of the charge is in a band at a charge of 0, so that state is left out.", "These further numbers aren't settled. A state at a charge of 0 isn't counted, since some of the charge is in a band. If it is counted, then by HSE06's own states, at 0 and −1, (0/−1) lies 0.03 eV above the valence-band top. The energy of so spread a hole depends on the cell. At its one k-point, the perfect crystal's highest filled level lies 0.19 eV below the valence-band top, and the hole gains up to 0.10 eV by exchange with itself.", "The remaining notes are on the crystal's structure and ground state.", "In r²SCAN+rVV10, a gap as narrow as this crystal's is often half the real one, or less."], "on_the_method": {"known_error": "Only two deep acceptors' levels were checked, which were 0.06 and 0.13 eV deeper than measured."}}, "run_times": {"this_property": ["Our DFT code, r²SCAN single point, 2 runs (8 atoms): 21 s (50 k-points) and 29 s (200 k-points) on 4 vCPUs.", "Our DFT code, r²SCAN single point with band energies, 2 runs (8 atoms, 120 k-points): 11 s (bands at 5 k-points) and 71 s (bands at 180 k-points) on 4 vCPUs.", "Our DFT code, HSE06 single point with band energies (8 atoms, 75 k-points, bands at 1 k-point): 83 s on 16 vCPUs (AMD EPYC).", "Our DFT code, r²SCAN single point with band energies (8 atoms, 5×5×5 k-mesh, bands at 4 k-points): 10 s on 4 vCPUs (AMD EPYC 9R45).", "Our DFT code, r²SCAN DFPT permittivity and Born charges with their ground state (8 atoms, 48 k-points): 8.2 min on 4 vCPUs (Intel Xeon Platinum 8488C).", "Our DFT code, r²SCAN DFPT Γ-point phonons with their ground state (8 atoms, 48 k-points): 40 min on 4 vCPUs (Intel Xeon 6975P-C).", "pydefect, finite-size charge corrections, 13 runs: 2 to 3 s each on 4 vCPUs (AMD EPYC), summing to 29 s.", "Its runs, timed or not, include those on the perfect crystal, and the semilocal search for the defect's structures."]}}